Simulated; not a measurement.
{"formula": "Ti6In2Ge", "space_group": "P-62m", "property": "Bader charges", "method": {"name": "r²SCAN, with Bader's analysis of the density", "program": "our DFT code", "known_error": "In our tests on over 100 crystals, our DFT code's and VASP's mean charges of an element differed by 0.01 e in the median, and by about 0.3 e at most, in perchlorates, where our DFT code's match a calculation with all the electrons."}, "notes": ["Sites are numbered by element in the order of the structure's list, and are given only where an element's atoms differ by 0.05 e or more.", "A Bader charge is not an oxidation state: in a salt it's usually smaller, and in an alloy it also counts how the atoms share the space.", "Our own script averages the atoms' charges, and gives any maximum of the density on a bond between two like atoms of a non-metal or metalloid to those atoms.", "Electrons between the atoms, as in an electride, count as an atom's unless the density has a maximum there.", "The remaining notes are on the crystal's structure and ground state.", "r²SCAN can give a metal moments that are too large, or that the real one lacks, and can choose the wrong order."], "caution": "The crystal's structure or ground state is in some doubt; see the notes after the results.", "values": {"mean_charges_e": {"Ti": 0.88, "In": -1.55, "Ge": -2.19}, "charges_of_unlike_sites_e": {"Ti1": 0.9, "Ti2": 0.87}, "mean_basin_volumes_Å3": {"Ti": 14.1, "In": 28.3, "Ge": 23.7}}, "structure": {"cell": {"a": 7.536, "c": 3.349}, "sites": [["Ti", "3f", 0.2566, 0, 0], ["Ti", "3g", 0.6313, 0, 0.5], ["In", "2c", "1/3", "2/3", 0], ["Ge", "1b", 0, 0, 0.5]], "relaxed_in": "r²SCAN", "starting_structure": "a calculated one from the Alexandria database"}, "ground_state": {"method": "r²SCAN", "program": "our DFT code", "energy_above_hull_meV_per_atom": 53, "magnetic_order": "antiferromagnetic"}, "notes_on_the_results": {"notes": ["The remaining notes are on the crystal's structure and ground state.", "In its magnetic order, a distortion strains the crystal by up to 0.4% and shifts atoms by up to 0.03 Å, which is averaged out in the structure that is given."]}, "run_times": {"this_property": ["Our DFT code, r²SCAN single point with Bader charges (18 atoms, 392 k-points, spin-polarised): 6.8 min on 16 vCPUs (AMD EPYC)."]}}